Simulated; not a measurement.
{"step": "AlHF* → AlH* + F*", "face": "D0₂₃-ZrAl₃(110)", "about": "Part of a network of reactions for the thermal atomic layer deposition of ZrAl3 on itself. The slab was cut from the crystal at rev-vdW-DF2's lattice (a = 4.007, c = 17.296 Å), and is 8.6 Å thick, with its lowest 57% of atoms held and Al outermost. In rev-vdW-DF2 it had the lowest surface energy of 26 endings of 5 low-index faces that aren't polar, each in its smallest cell, at chemical potentials midway between those of the film's equilibria with its two neighbouring solids. In rev-vdW-DF2's tests of this slab with Cl, CO and an adatom, a finer k-mesh than the energies' moved an energy of adsorption by up to 0.03 eV (1.9%), a wider cell (where the site was the same) by 0.01 eV (0.7%), and more held layers by 0.05 eV (3.6%), where the percentages are of those energies' mean size. The film is taken to be this form of the crystal, though it may grow in another, or be amorphous.", "method": "Plane-wave PAW DFT in our DFT code. rev-vdW-DF2 made the structures and vibrations, from starts that learned potentials proposed, and r²SCAN+rVV10, optB88-vdW and RPBE are single points on those structures. optB88-vdW is close kin to rev-vdW-DF2, so their agreement shows little, and RPBE has no dispersion, so it binds large fragments too weakly. A star marks what is adsorbed. Each fragment is alone in its cell on a clean face, where a film that grows is crowded and rough. Energies are electronic, with no zero-point energy unless they say so. The slab is Al66Zr18, with its lowest 48 atoms held, in a cell of 1.47 nm² by 25 Å, with a dipole correction. Its k-mesh is 2×2 shifted for structures and 3×3 shifted for energies, which are extrapolated from a Gaussian smearing of 0.2 eV. Each energy had a search for lower electronic states. rev-vdW-DF2's also tested for a magnet, and the other methods have spin only where it found one. Wavenumbers are with the slab held still, so by the reduced mass the stretch of a bond to one of its atoms is too low, by up to about half where that atom is much the lighter. Reactants and products are each at their lowest found, and apart, from runs that aren't among those timed here. Atoms count as bonded within 1.22 times the sum of their covalent radii plus 0.1 Å, and hollows of different stacking aren't told apart.", "search": "The learned potential PET-MAD began 18 scans and 40 guesses with the bonds half made, and refined the lowest, which it also tried at 24 other places. Another learned potential climbed from 32 copies of the lowest tops. DFT tried 2 of the lowest paths, and a lower one may exist. Moves between sites and conformers are taken to be faster than the step. One calculator jumped between all these structures, which is the likely cause of any warning on its trajectory's energy.", "known_errors": ["Against 15 barriers of small molecules on Ru, Rh, Ir and NiAl, derived from measurements (three are those of functionals that match molecular beams, one of them RPBE), the mean absolute error was 0.41 eV (46% of the mean size) in rev-vdW-DF2, 0.50 (55%) in r²SCAN+rVV10, 0.35 (39%) in optB88-vdW and 0.16 (18%) in RPBE. On average rev-vdW-DF2 put the 7 from the gas 0.56 eV (77%) too low, the 5 splittings on the surface 0.29 eV (31%) too low and the 3 recombinations 0.28 eV (22%) too high. In rev-vdW-DF2, 29 differences between them of over 0.2 eV (0.87 on average) were 58% off, and 86% had the right sign. So rev-vdW-DF2 missed our pass mark (0.2 eV and 25%, with differences under 50% off and 85% right in sign). RPBE met it. Trends between faces are barely tested. No measured case had a halogen, a precursor or a large ligand, or was on Mo or a silicide.", "In all 26 whole reactions that were checked against tabulated enthalpies (of metal halides, carbonyls and RuO₄), all four methods put the way from the gaseous precursor to the film too far uphill, by a mean 1.6 to 1.9 eV a molecule (47% to 57% of the mean size). Their spread doesn't show this error, and how it's shared among the steps is unknown.", "A random 162 steps were searched again on PET-MAD alone, about three times as hard and from another seed. In rev-vdW-DF2 its top was over 0.1 eV lower (about 14% of a typical barrier) in 24, and that much higher in 11. Only 10 of the lower ones were converged saddles that lead to the products, and those were at most 0.5 eV lower.", "As a test of the program alone, VASP made r²SCAN+rVV10 single points on the same structures for 1099 steps of smaller fragments without spin. Its barriers differed from our DFT code's by a mean 0.004 eV (0.6% of their mean size), and by at most 0.03."], "outcome": "The top is a saddle that was converged on DFT's forces, with a negative curvature along its mode. DFT relaxations from its two sides gave the structures before and after it. Those could stop at 0.05 eV/Å, so either may be a shelf and no true minimum.", "top_above_the_reactants_eV": {"rev-vdW-DF2": 0.44, "r²SCAN+rVV10": 0.5, "optB88-vdW": 0.45, "RPBE": 0.4, "range": "0.10 eV, 22% of their mean size (0.06 eV without RPBE)"}, "reaction_energy_eV": {"rev-vdW-DF2": 0.13, "r²SCAN+rVV10": 0.06, "optB88-vdW": 0.17, "RPBE": 0.12, "range": "0.11 eV, 92% of their mean size (0.11 eV without RPBE)", "signs": "agree"}, "rates": {"about": "By transition-state theory, at kT/h over the highest in free energy of the top and the two sides, with no tunnelling, diffusion or count of equivalent paths. Where two fragments meet, a constant is per site, and is to be multiplied by both coverages. The adsorbate's atoms vibrate harmonically on a rigid slab, with imaginary modes and those under 50 cm⁻¹ raised to that, which understates the entropy of what is loosely bound.", "°C": [200, 300, 400], "forward": {"rev-vdW-DF2_zero_point_change_to_the_top_eV": -0.03, "rev-vdW-DF2_prefactor_over_the_top_at_300_°C_per_s": "1.2e+13", "log10_rate_constant_per_s": {"rev-vdW-DF2": [8.6, 9.4, 10.0], "r²SCAN+rVV10": [8.0, 8.9, 9.6], "optB88-vdW": [8.5, 9.3, 9.9], "RPBE": [9.1, 9.8, 10.3], "range": [1.1, 0.9, 0.7], "range_without_RPBE": [0.6, 0.5, 0.4]}}, "backward": {"rev-vdW-DF2_zero_point_change_to_the_top_eV": -0.01, "rev-vdW-DF2_prefactor_over_the_top_at_300_°C_per_s": "9.9e+12", "log10_rate_constant_per_s": {"rev-vdW-DF2": [9.8, 10.4, 10.8], "r²SCAN+rVV10": [8.4, 9.2, 9.8], "optB88-vdW": [10.0, 10.6, 10.9], "RPBE": [10.0, 10.6, 11.0], "range": [1.6, 1.4, 1.2], "range_without_RPBE": [1.6, 1.4, 1.1]}}}, "in_rev-vdW-DF2": {"apart": {"AlHF*": "Al to 4 Al and 1 Zr; F to 1 Al", "AlH*": "Al to 5 Al", "F*": "F to 2 Al"}, "along_the_path": {"before": {"eV_against_the_top_on_the_structures_mesh": -0.39, "parting_Al1–F2_Å": 1.87, "bonded": "Al to 4 Al and 1 Zr; F to 1 Al"}, "top": {"eV_against_the_top_on_the_structures_mesh": 0.0, "parting_Al1–F2_Å": 3.49, "bonded": "Al to 3 Al and 1 Zr; F to 1 Al"}, "after": {"eV_against_the_top_on_the_structures_mesh": -0.22, "parting_Al1–F2_Å": 4.03, "bonded": "Al to 3 Al and 1 Zr; F to 2 Al"}}, "at_the_top": {"bonds_to_the_slab_Å": {"Al1–Zr(s)": [2.71], "Al1–Al(s)": [2.77, 2.77, 3.12], "F2–Al(s)": [1.72]}, "own_bonds_Å": {"Al1–H3": 1.59}, "bader_charge_e": -1.05, "bader_charges_e": {"Al1": 0.55, "F2": -0.92, "H3": -0.69}, "work_function_eV": {"clean": 4.21, "with_it": 4.52}, "d_band_centre_of_the_bonded_atoms_when_clean_eV": 1.24, "largest_move_of_a_slab_atom_Å": 0.2, "wavenumbers_cm-1": "58i 58 109 170 260 359 373 517 1846", "structure_Å": "Al1 0.00 0.00 1.15; F2 -0.32 -3.44 1.65; H3 0.05 0.37 2.70; Zr(s) -0.28 -0.51 -1.49; Al(s) 2.33 -1.01 0.05; Al(s) 0.33 -2.94 0.14; Al(s) -0.91 2.16 -0.32"}}, "run_times": ["a search for a fragment's poses with the learned potential PET-MAD (87 atoms): 138 s on 16 vCPUs (AMD EPYC).", "a search for a step's saddles with the learned potential PET-MAD (87 atoms): 762 s on 16 vCPUs (AMD EPYC).", "rev-vdW-DF2 search for a saddle and its ends in our DFT code, with the learned potential PET-MAD choosing the steps (87 atoms): 420 s on 16 vCPUs (AMD EPYC).", "rev-vdW-DF2 relaxation of a slab in our DFT code (84 atoms): 34 s on 16 vCPUs (Intel Xeon).", "rev-vdW-DF2 single point on a slab in our DFT code, with a search for lower electronic states, 3 runs (84 to 87 atoms): 63 to 280 s each on 16 vCPUs (AMD EPYC, Intel Xeon).", "r²SCAN+rVV10 single point on a slab in our DFT code, with a search for lower electronic states, 2 runs (84 to 87 atoms): 97 to 99 s each on 16 vCPUs (AMD EPYC).", "optB88-vdW single point on a slab in our DFT code, with a search for lower electronic states, 2 runs (84 to 87 atoms): 39 to 56 s each on 16 vCPUs (AMD EPYC).", "RPBE single point on a slab in our DFT code, with a search for lower electronic states, 2 runs (84 to 87 atoms): 31 to 41 s each on 16 vCPUs (AMD EPYC, Intel Xeon).", "searches for saddles and their ends with a learned potential, and not DFT (87 atoms): 20 s on one shared H100.", "rev-vdW-DF2 force constants of an adsorbate by finite differences in our DFT code (87 atoms): 289 s on 16 vCPUs (Intel Xeon)."]}